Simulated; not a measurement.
{"formula": "IrPTe", "space_group": "Pbca", "property": "point defect", "of": {"defect": "Si on P's site"}, "method": {"name": "r²SCAN supercell at one k-point, searched from several starting structures in PBEsol, corrected for its size, and set against HSE06's band edges", "program": "VASP 6.6.1, with our DFT code for the band edges and the permittivity, and pydefect 0.10.1 for the correction", "known_error": "Twenty-four acceptors' levels were 0.26 eV from measured ones on average, and mostly too deep; formation energies were 0.5 eV off for Schottky and Frenkel pairs, nearly all in halides, and a like calculation of neutral oxygen vacancies was 0.8 eV off."}, "notes": ["Charges from +1 to −1 were calculated, in a supercell of 96 atoms whose images lie 12.2 Å apart. There, at one mean-value k-point, away from Γ, VASP relaxed eight defect structures with PBEsol, and then, with r²SCAN, the best at each charge that the defect held. A relaxation stops, often at its first step in the second functional, once it is predicted to gain under 4 meV more in the first or 8 meV in the second, and that gain is counted. One that runs out of steps may have up to 50 meV left. The size correction (after Kumagai and Oba) uses a static permittivity of 20 to 24 by axis.", "This method can miss carriers that trap themselves on low-spin Co in its oxides, so it may miss one on Ir here, and a shallow level may in truth be deep.", "Only the nearest neighbours are listed, so longer bonds may be left out.", "The remaining notes are on the crystal's structure and ground state.", "A real form can lie above another if it is made at high pressure or temperature. DFT can also misrank two forms, as r²SCAN puts rutile above anatase, and hcp Co above bcc."], "caution": "Some of these results are doubtful; see the notes after them.", "structure": {"cell": {"a": 6.069, "b": 6.089, "c": 12.305}, "sites": [["Ir", "8c", 0.0209, 0.174, 0.1418], ["P", "8c", 0.123, 0.5455, 0.1898], ["Te", "8c", 0.1197, 0.2112, 0.9271]], "relaxed_in": "r²SCAN", "starting_structure": "a calculated one from the Materials Project"}, "values": {"host_band_gap_eV": 1.53, "stable_charges": [0, -1], "transition_levels": [{"charges": "0/-1", "above_valence_band_eV": 0.02, "below_conduction_band_eV": 1.51, "kind": "shallow acceptor"}], "formation_energy_with_fermi_level_at_valence_band_top_eV": {"0": 1.2, "-1": 1.21}, "formation_energy_with_fermi_level_in_mid_gap_eV": 0.45, "growth_for_these_energies": {"favours_the_defect": "most", "chemical_potentials_from_elements_at_0_K_eV": {"Si": -0.77, "P": -0.89}, "in_equilibrium_with": ["the phases into which the crystal would decompose, in its place", "solid IrP₂ from the Materials Project", "solid IrTe₂ from the Materials Project", "solid IrSiTe from Alexandria"]}}, "ground_state": {"method": "r²SCAN", "program": "our DFT code", "energy_above_hull_meV_per_atom": 36, "magnetic_order": "none"}, "notes_on_the_results": {"notes": ["Aligned by the mean electrostatic potential, HSE06's valence-band top lies 0.38 eV below r²SCAN's, and its conduction-band bottom 0.10 eV above r²SCAN's, whose gap is 1.05 eV with the supercell's settings. These values leave out spin–orbit coupling, which hardly changes the ground state's gap. Unless it is said below, a deep level stays put while those edges move, so its depth changes by that edge's shift.", "The level (0/−1) is shallow: no deeper state of its hole was found by a search that began in PBEsol, and a hydrogen-like model with a calculated band mass of 0.62 free-electron masses binds it by roughly 0.018 eV.", "At a charge of −1, it has 3 Ir at 2.41 to 2.44 Å and 1 Te at 2.58 Å, where P had 3 Ir at 2.37 to 2.42 Å and 1 Te at 2.54 Å.", "These energies put the crystal 36 meV per atom above its competing phases of other formulas, so it is taken as level with them, which narrows the chemical potentials' range or fixes them.", "With the Fermi level at the valence-band top, the formation energy is 1.41 eV at a charge of +1. By these runs that charge is never stable, and in a larger cell the defect may not keep it.", "With the Fermi level less than 0.32 eV below the conduction-band bottom its energy is below zero, so it would form until it had pushed the Fermi level back.", "The remaining notes are on the crystal's structure and ground state.", "Another structure of this formula, one built by analogy with a form of IrAsTe, in space group P2_13, lies 28 meV per atom below the crystal.", "Without spin–orbit coupling, a narrow gap in r²SCAN of a compound of Sb, Te, Hg or Tl can be too wide as well as too narrow."]}, "run_times": {"this_property": ["Our DFT code, r²SCAN single point (24 atoms, 24 k-points): 15 s on 4 vCPUs (AMD EPYC).", "Our DFT code, HSE06 single point with band energies (24 atoms, 75 k-points, bands at 4 k-points): 6.2 min on 32 vCPUs (AMD EPYC).", "Our DFT code, r²SCAN single point with band energies (24 atoms, 75 k-points, bands at 4 k-points): 10 s on 16 vCPUs (AMD EPYC).", "Our DFT code, r²SCAN DFPT Γ-point phonons, permittivity and Born charges with their ground state (24 atoms, 48 k-points, further k-points of its own for the field's response): 3.3 min on 16 vCPUs (AMD EPYC).", "pydefect, finite-size charge corrections, 8 runs: 2 s each on 4 vCPUs (Intel Xeon), summing to 16 s.", "Its runs, timed or not, include those on the perfect crystal, and any on an element, but not those behind its hull of competing phases."]}}